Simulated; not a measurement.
{"formula": "Al2SnS4", "space_group": "Cccm", "property": "surface energy and band edges", "of": {"face": "(0 1 0)", "termination": "half a plane of Sn, with S at 0.89 Å beneath it as cut"}, "method": {"name": "r²SCAN on a slab, with HSE06 for the band edges that are marked so", "program": "dft", "known_error": "In our tests on ten faces, ionisation energies were on average 0.4 eV off in HSE06 and 0.8 in r²SCAN, and up to 1.1 and 1.7 too low (MgO), and seven faces' affinities 0.3 and 0.4 eV off on average, and up to 0.9 and 1.2; the surface energy is untested."}, "notes": ["The cut leaves half of one plane on each side, and a face that ends in a whole plane can have very different values.", "The cut breaks 13.0 Sn–S (3.06 to 3.11 Å) bonds per nm², for the two new faces together.", "The slab is bare and stoichiometric. A learned potential (PET-OMat) chose its cut and starting positions, from which r²SCAN relaxed it, with its middle held. A reconstruction may have been missed.", "The values leave out spin–orbit coupling.", "The remaining notes are on the crystal's structure and ground state.", "The gap in r²SCAN is typically 20 to 30% too narrow, by our tests."], "caution": "Some of these results are doubtful; see the notes after them.", "values": {"surface_energy_J_per_m2": 0.12, "ionisation_energy_eV": 5.54, "electron_affinity_eV": 3.28, "ionisation_energy_hse06_eV": 5.75, "electron_affinity_hse06_eV": 3.1, "gap_at_face_eV": 2.26, "tensile_surface_stress_averaged_over_directions_N_per_m": 0.1, "outer_atoms_move_out_from_slab_middle_A": {"Sn": -0.57}}, "structure": {"cell": {"a": 5.939, "b": 10.338, "c": 10.358}, "sites": [["Al", "8l", 0.0013, 0.2622, 0], ["Sn", "4a", 0, 0, 0.25], ["S", "8k", 0.25, 0.25, 0.1651], ["S", "8l", 0.2312, 0.9141, 0]], "relaxed_in": "r²SCAN", "starting_structure": "a guess, made by putting other elements into another crystal's structure, and relaxing or resizing it with learned potentials", "slab": {"atoms": 84, "thickness_A": 15.5, "surface_cell": {"a": 10.36, "b": 11.88, "gamma": 90.0}}}, "ground_state": {"method": "r²SCAN", "program": "dft", "energy_above_hull_meV_per_atom": 38, "magnetic_order": "none"}, "notes_on_the_results": {"notes": ["The face is weakly bound and r²SCAN lacks long-range dispersion forces, so its surface energy may be too low."]}, "run_times": {"this_property": ["The learned potential PET-OMat, first guess at the structure, which DFT may not use (14 atoms): 7 s on 4 vCPUs (Intel Xeon).", "The learned potential PET-OMat, screening and relaxations of candidate slabs, 3 runs (at most 128 atoms): from 55 s (1 face) to 5.2 min (12 faces) on 16 vCPUs (AMD EPYC), summing to 7.1 min.", "r²SCAN relaxation in a fixed cell, 6 runs (cell with vacuum): from 26 s (56 atoms, 6 k-points, 5 steps) to 62 s (84 atoms, 6 k-points, 8 steps) on 16 vCPUs, summing to 4.1 min.", "r²SCAN single point, 7 runs (cell with vacuum): from 15 s (56 atoms, 4 k-points) to 36 s (84 atoms, 8 k-points) on 16 vCPUs (AMD EPYC), summing to 2.6 min.", "r²SCAN single point, 4 runs: from 14 s (14 atoms, 56 k-points) to 20 s (28 atoms, 24 k-points) on 4 vCPUs (AMD EPYC), summing to 69 s.", "r²SCAN single point with band energies, 3 runs (cell with vacuum): from 44 s (70 atoms, 8 k-points, bands at 18 k-points) to 72 s (84 atoms, 8 k-points, bands at 18 k-points) on 16 vCPUs (AMD EPYC), summing to 3.0 min.", "r²SCAN single point with band energies, 2 runs (14 atoms, bands at 1 k-point): 7 s (24 k-points) and 8 s (32 k-points) on 4 vCPUs (AMD EPYC).", "HSE06 single point with band energies (14 atoms, 32 k-points, bands at 2 k-points): 22 s on 16 vCPUs (AMD EPYC).", "HSE06 single point, 2 runs (cell with vacuum): 54 s (42 atoms, 3 k-points) and 1.8 min (56 atoms, 4 k-points) on 16 vCPUs (AMD EPYC).", "Together these used 5.4 vCPU-hours.", "These runs were for 3 cuts of its faces together."]}}